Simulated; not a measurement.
{"formula": "Na2CdGeSe4", "space_group": "C2", "property": "relaxed structure and formation energy", "method": {"name": "r²SCAN+rVV10", "program": "dft"}, "notes": ["DFT took every step of the relaxation. No distortion of lower symmetry was looked for, except any that an order of spins or orbitals brings, so the crystal may be unstable against one.", "The hull is built from a list of measured and predicted phases of these elements, in the same method. Most of those were relaxed by a learned potential and then loosely by DFT, which in a few left the potential's cell as it was.", "A label such as Na1 counts that element's sites, in the structure's order.", "The formation energy is relative to bcc Na, hcp Cd, diamond Ge and trigonal Se.", "Our list of phases has no other structure of this formula, so none was compared.", "The gap in r²SCAN+rVV10 is typically 20 to 30% too narrow, by our tests."], "caution": "Some of these results are doubtful; see the notes after them.", "structure": {"cell": {"a": 8.855, "b": 8.877, "c": 6.859, "beta": 129.79}, "sites": [["Na", "2a", 0, 0, 0], ["Na", "2b", 0, 0.2293, 0.5], ["Cd", "2a", 0, 0.4386, 0], ["Ge", "2b", 0, 0.6674, 0.5], ["Se", "4c", 0.2082, 0.5187, 0.4768], ["Se", "4c", 0.2034, 0.7807, 0.9083]], "relaxed_in": "r²SCAN+rVV10", "before_relaxation": {"source": "a calculated one, made by putting other elements into a structure from the Materials Project or the Crystallography Open Database and relaxing it with the learned potential PET-OMat", "space_group": "C2", "cell": {"a": 9.317, "b": 10.774, "c": 6.669, "beta": 134.03}, "sites": [["Na", "2a", 0, 0, 0], ["Na", "2b", 0, 0.2497, 0.5], ["Cd", "2a", 0, 0.4919, 0], ["Ge", "2b", 0, 0.742, 0.5], ["Se", "4c", 0.2025, 0.6209, 0.4748], ["Se", "4c", 0.2204, 0.8605, 0.9225]]}}, "values": {"formation_energy_eV_per_atom": -0.828, "energy_above_hull_meV_per_atom": 20, "cohesive_energy_eV_per_atom": 3.14, "band_gap_eV": 1.94, "gap_is_direct": false, "least_direct_gap_eV": 1.99, "density_g_per_cm3": 4.38, "volume_Å3_per_atom": 25.89, "magnetic_order": "none", "dimensions_of_bonding": 3, "is_polar": true, "nearest_neighbours_Å": {"Ge–Se": 2.35, "Cd–Se": 2.62, "Na–Se": 2.78}, "neighbours": {"Na1": "6 Se (2 at 2.78, 2 at 2.98 and 2 at 3.37 Å) [NaSe₆ octahedron, uneven bonds, angles 75 to 100°]", "Na2": "6 Se (2 at 3.11, 2 at 3.15 and 2 at 3.23 Å) [NaSe₆ octahedron, angles 74 to 106°]", "Cd": "4 Se (2 at 2.62 and 2 at 2.67 Å) [CdSe₄, with angles of 93, 104, 117 and 149°]", "Ge": "4 Se (2 at 2.35 and 2 at 2.38 Å) [GeSe₄ tetrahedron, angles 101 to 130°]", "Se1": "1 Ge at 2.35 Å, 1 Cd at 2.62 Å and 3 Na (1 at 2.78, 1 at 3.11 and 1 at 3.23 Å)", "Se2": "1 Ge at 2.38 Å, 1 Cd at 2.67 Å and 3 Na (1 at 2.98, 1 at 3.15 and 1 at 3.37 Å)"}, "shortest_distances_of_other_pairs_Å": {"Na–Ge": 3.76, "Na–Cd": 3.89, "Cd–Ge": 3.99, "Na–Na": 3.99}, "lowest_mixture_of_other_formulas": [{"formula": "Na2GeSe3", "space_group": "P2_1/c", "share_of_atoms": 0.75, "formation_energy_eV_per_atom": -0.889, "structure_is_from": "the Materials Project"}, {"formula": "CdSe", "space_group": "P6_3mc", "share_of_atoms": 0.25, "formation_energy_eV_per_atom": -0.726, "structure_is_from": "the Materials Project"}], "energy_above_that_mixture_meV_per_atom": 20}, "notes_on_the_results": {"notes": ["The crystal's relaxation moved far from the starting structure.", "Through its 6 Se, Na1 shares edges with 4 Na, 1 Cd and 2 Ge, and corners with 4 Na (Na–Se–Na 161°), 4 Cd and 2 Ge. Through its 6 Se, Na2 shares edges with 4 Na, 2 Cd and 1 Ge, and corners with 4 Na (Na–Se–Na 164°), 2 Cd and 4 Ge. Through its 4 Se, Cd shares edges with 3 Na, and corners with 6 Na and 4 Ge. Through its 4 Se, Ge shares edges with 3 Na, and corners with 6 Na and 4 Cd.", "No moments survive from a start with parallel spins.", "The band gap is indirect, from the zone-boundary point k = (1, 0, −0.5) to Γ. The least direct gap lies at Γ. Here k is in the reciprocal axes of the conventional cell."], "on_the_method": {"known_error": "On compounds with a large volume per atom in our tests, it missed measured formation enthalpies by 0.06 eV per atom and volumes by 1.7% on average. Its competing phases and elements may have used any of our builds. Put on one zero, their energies agreed within 0.13 meV per atom in nine of ten, but about one magnetic run in fifty ended in another state."}}, "run_times": {"relaxation_and_ground_state": ["r²SCAN+rVV10 single point, 4 runs (8 atoms): from 12 s (48 k-points, spin-polarised) to 35 s (200 k-points) on 4 vCPUs, summing to 83 s.", "r²SCAN+rVV10 relaxation, 5 runs (8 atoms): from 7 s (32 k-points, 2 steps) to 31 s (48 k-points, 10 steps) on 4 vCPUs, summing to 99 s.", "r²SCAN+rVV10 single point with band energies, 2 runs (8 atoms, 48 k-points): 7 s (bands at 20 k-points) and 19 s (bands at 106 k-points) on 4 vCPUs.", "Together these used 14 vCPU-minutes."]}}